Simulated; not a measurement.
{"material": "Y₅Si₃ on CdS(10-10)", "family": "metallic compounds on III–V and II–VI semiconductors", "design": {"semiconductor": "CdS", "face": "(10-10)", "contact": "Y5Si3"}, "name": "Y₅Si₃ on CdS(10-10)", "semiconductor": "CdS", "semiconductor_face": "(10-10)", "contact": "Y5Si3", "contact_structure": "Mn₅Si₃ type", "contact_space_group": "P6_3/mcm", "spin": "none, so any magnetic order is left out", "terminating_element": null, "segregated_element": null, "method": "Periodic cells of alternating semiconductor and contact, each with two interfaces and its own orientation of the contact, which takes the strain. The learned potential PET-MAD chose each cell's endings and arrangement. Our DFT code then relaxed all but the semiconductor's middle in r²SCAN (PAW, 480 eV). A barrier joins r²SCAN's Fermi level to the bulk's HSE06 band edges through the electrostatic potential in that middle, with spin–orbit coupling in the valence edge. It and the interface energy are means of the cell's two interfaces. The interface energy is against the bulk semiconductor and the strained contact, whose strain energy is the learned potential's, at the chemical potentials given, which are in the middle of any range that is left free, and against the pure element for any added atoms. That with no reservoir has each cell at the potentials that favour it least, of those that the two crystals allow. A relaxation has settled once its forces are under 0.12 eV/Å and the next step promises under 0.03 eV, or once they are under 0.35 eV/Å and two steps have gained under 0.03 eV.", "check_against_measurements": {"summary": "This method failed its comparison with measurements on such contacts. Against 47 published barriers of cleanly laid contacts on III–V crystals, nearly all pure metals and two on an antimony-covered face, it was 0.30 eV off (root mean square), and 0.19 eV too low on average. The difference between two contacts on one crystal was 0.22 eV off, which is worse than the 0.17 eV of predicting none, though the difference between two semiconductors under one metal did beat that. These compounds, the ordered alloys and interface energies are unchecked. So these values are this method's, and aren't known to be a real contact's.", "properties": {}}, "notes": ["every interface is clean and at 0 K; the search lets the outer 3 to 4 Å of each crystal mix, which for a reactive metal can take up most or all of the contact, as that may be only 11 Å thick", "the search is short and can miss the lowest arrangement, and the barriers have no image lowering or band bending", "the k-mesh is shifted to leave out the zone's centre, so states at a band's very edge aren't sampled; a negative barrier means that the Fermi level lies in the band, and its size is rough", "VASP supplied the band edges' small steps from the k-mesh to the true extrema, and the spin–orbit shift", "the comparison with measurements above has no II–VI crystal; in a separate one, electron barriers on ZnS, ZnTe and CdTe were nearly 0.4 eV too low"], "caution": "Some of these results are doubtful; see the notes after them.", "electron_barrier_eV": 0.09, "hole_barrier_eV": 2.07, "hse06_band_gap_eV": 2.16, "interface_energy_J_per_m2": -2.21, "interface_energy_with_no_reservoir_J_per_m2": -1.27, "values_are": "means over the cells", "cells_without_a_result": 0, "barrier_standard_error_eV": 0.14, "barrier_standard_error_is": "from the 0.14 eV by which such a contact's cells usually scatter", "chemical_potentials_against_the_elements_eV": {"Cd": -0.81, "S": -0.81, "Y": -0.65, "Si": -1.08}, "cells": [{"contact_face": "(10-10)", "contact_strains_percent": [5.9, -1.4], "area_angstrom2": 56.5, "formula": "Cd25S30Si12Y24", "electron_barrier_eV": 0.09, "hole_barrier_eV": 2.07, "interface_energy_J_per_m2": -2.21, "rough_electron_barriers_at_the_semiconductors_upper_and_lower_faces_from_the_field_in_its_middle_eV": [0.0, 0.19], "k_mesh": [4, 4, 1], "largest_force_eV_per_angstrom": 0.058, "relaxation_settled": true, "thickest_mixed_layer_angstrom": 3.9, "contact_atoms": 36, "contact_atoms_over_3.6_angstrom_from_the_semiconductors": 19, "structure_from_the_learned_potential": {"lattice_angstrom": [[0.0, 6.778, 0.0], [-8.341, 0.0, 0.0], [-3.992, 1.038, 40.197]], "species": ["Si", "Si", "Y", "Y", "Y", "S", "Y", "S", "S", "Cd", "S", "Y", "S", "Cd", "Cd", "S", "S", "Cd", "Cd", "S", "Cd", "S", "Cd", "S", "Cd", "S", "Cd", "S", "Cd", "S", "Cd", "S", "Cd", "S", "Cd", "S", "Cd", "S", "Cd", "S", "Cd", "S", "Cd", "S", "Cd", "S", "Cd", "S", "Cd", "S", "S", "S", "Cd", "Cd", "Y", "S", "Y", "S", "Cd", "S", "S", "Y", "Cd", "Y", "Cd", "S", "Y", "Si", "Si", "Y", "Y", "Y", "Y", "Si", "Si", "Si", "Si", "Y", "Y", "Y", "Y", "Si", "Si", "Y", "Y", "Y", "Y", "Y", "Y", "Si", "Si"], "cartesian_positions_angstrom": [[-6.598, 4.361, -14.21], [-1.683, 0.408, -13.868], [-3.942, 5.345, -13.583], [-4.521, 1.927, -13.61], [-1.112, 3.463, -12.779], [-7.063, 2.395, -12.975], [-7.408, 6.638, -12.371], [-3.581, 3.448, -11.594], [-4.852, 6.709, -11.532], [-2.308, 0.424, -11.087], [-0.126, 4.821, -10.729], [-6.094, 3.655, -10.46], [-7.22, 1.38, -9.849], [-1.254, 2.357, -9.403], [-2.2, 6.679, -8.156], [-2.023, 4.129, -7.796], [-6.138, 4.316, -7.858], [-6.403, 0.111, -7.756], [-8.208, 3.392, -6.569], [-8.545, 0.827, -6.598], [-4.108, 3.318, -6.582], [-4.201, 0.767, -6.69], [-4.17, 0.003, -4.214], [-4.17, 4.226, -4.214], [-8.341, 0.003, -4.214], [-8.341, 4.226, -4.214], [-6.256, 3.392, -3.01], [-6.256, 0.837, -3.01], [-2.085, 3.392, -3.01], [-2.085, 0.837, -3.01], [-2.085, 0.003, -0.602], [-2.085, 4.226, -0.602], [-6.256, 0.003, -0.602], [-6.256, 4.226, -0.602], [-4.17, 3.392, 0.602], [-4.17, 0.837, 0.602], [-8.341, 3.392, 0.602], [-8.341, 0.837, 0.602], [-8.341, 0.003, 3.01], [-8.341, 4.226, 3.01], [-4.17, 0.003, 3.01], [-4.17, 4.226, 3.01], [-2.085, 3.392, 4.214], [-2.085, 0.837, 4.214], [-6.256, 3.392, 4.214], [-6.256, 0.837, 4.214], [-6.224, -0.08, 6.569], [-6.307, 4.175, 6.681], [-2.071, -0.032, 6.572], [-2.076, 4.224, 6.615], [-8.307, 0.868, 7.69], [-4.153, 0.827, 7.78], [-4.174, 3.462, 7.792], [-8.371, 3.522, 8.078], [-8.077, 0.937, 10.274], [-3.693, 3.473, 10.337], [-4.198, 0.88, 10.414], [-6.209, 5.855, 10.406], [-1.106, 3.904, 10.575], [-1.88, 6.488, 11.157], [-6.239, 1.991, 11.972], [-5.277, 4.431, 12.406], [-0.184, 3.056, 13.085], [-1.481, 5.741, 13.73], [-2.902, 2.842, 14.075], [-4.063, 6.291, 14.144], [-6.185, 1.133, 14.53], [-7.225, 4.747, 14.73], [-0.695, 1.29, 14.956], [-4.873, 4.447, 16.203], [-3.049, 0.91, 16.439], [-8.376, 3.087, 17.019], [-8.003, 6.402, 17.093], [-2.342, 4.915, 17.525], [-5.676, 1.495, 17.46], [-1.494, 1.192, 19.018], [-6.475, 4.548, 18.952], [-4.149, 6.4, 19.513], [-3.838, 3.025, 19.35], [-0.822, 4.886, 20.089], [-7.177, 1.476, 20.119], [-3.13, 4.688, 21.865], [-4.865, 1.547, 21.892], [-6.082, 4.537, 21.853], [-1.898, 1.458, 21.893], [-0.782, 4.962, 23.533], [-7.174, 1.51, 23.663], [-3.73, 3.058, 24.529], [-4.263, 6.454, 24.264], [-6.469, 4.497, 24.738], [-1.532, 0.948, 24.75]]}, "structure_relaxed_in_r2scan": {"lattice_angstrom": [[0.0, 6.778, 0.0], [-8.341, 0.0, 0.0], [-3.98, 1.079, 40.169]], "species": ["Si", "Si", "Y", "Y", "Y", "S", "Y", "S", "S", "Cd", "S", "Y", "S", "Cd", "Cd", "S", "S", "Cd", "Cd", "S", "Cd", "S", "Cd", "S", "Cd", "S", "Cd", "S", "Cd", "S", "Cd", "S", "Cd", "S", "Cd", "S", "Cd", "S", "Cd", "S", "Cd", "S", "Cd", "S", "Cd", "S", "Cd", "S", "Cd", "S", "S", "S", "Cd", "Cd", "Y", "S", "Y", "S", "Cd", "S", "S", "Y", "Cd", "Y", "Cd", "S", "Y", "Si", "Si", "Y", "Y", "Y", "Y", "Si", "Si", "Si", "Si", "Y", "Y", "Y", "Y", "Si", "Si", "Y", "Y", "Y", "Y", "Y", "Y", "Si", "Si"], "cartesian_positions_angstrom": [[-6.611, 4.363, -14.203], [-1.675, 0.337, -13.904], [-3.957, 5.323, -13.568], [-4.542, 1.906, -13.622], [-1.109, 3.493, -12.806], [-7.069, 2.399, -12.915], [-7.431, 6.632, -12.378], [-3.558, 3.397, -11.593], [-4.866, 6.66, -11.514], [-2.272, 0.384, -11.16], [-0.137, 4.808, -10.704], [-6.099, 3.64, -10.522], [-7.206, 1.356, -9.838], [-1.249, 2.384, -9.427], [-2.178, 6.737, -8.156], [-2.033, 4.176, -7.79], [-6.141, 4.313, -7.874], [-6.388, 0.11, -7.764], [-8.211, 3.422, -6.601], [-8.521, 0.856, -6.57], [-4.112, 3.338, -6.606], [-4.194, 0.79, -6.666], [-4.17, 0.003, -4.214], [-4.17, 4.226, -4.214], [-8.341, 0.003, -4.214], [-8.341, 4.226, -4.214], [-6.256, 3.392, -3.01], [-6.256, 0.837, -3.01], [-2.085, 3.392, -3.01], [-2.085, 0.837, -3.01], [-2.085, 0.003, -0.602], [-2.085, 4.226, -0.602], [-6.256, 0.003, -0.602], [-6.256, 4.226, -0.602], [-4.17, 3.392, 0.602], [-4.17, 0.837, 0.602], [-8.341, 3.392, 0.602], [-8.341, 0.837, 0.602], [-8.341, 0.003, 3.01], [-8.341, 4.226, 3.01], [-4.17, 0.003, 3.01], [-4.17, 4.226, 3.01], [-2.085, 3.392, 4.214], [-2.085, 0.837, 4.214], [-6.256, 3.392, 4.214], [-6.256, 0.837, 4.214], [-6.226, -0.074, 6.59], [-6.29, 4.179, 6.666], [-2.059, -0.025, 6.59], [-2.063, 4.232, 6.605], [-8.302, 0.872, 7.702], [-4.151, 0.845, 7.762], [-4.155, 3.475, 7.806], [-8.363, 3.539, 8.098], [-8.078, 0.95, 10.308], [-3.686, 3.471, 10.344], [-4.183, 0.87, 10.408], [-6.203, 5.872, 10.405], [-1.105, 3.925, 10.604], [-1.876, 6.484, 11.164], [-6.203, 1.992, 11.982], [-5.295, 4.446, 12.438], [-0.163, 3.037, 13.083], [-1.491, 5.708, 13.749], [-2.906, 2.802, 14.056], [-4.068, 6.274, 14.164], [-6.207, 1.114, 14.529], [-7.237, 4.764, 14.734], [-0.722, 1.269, 14.938], [-4.874, 4.443, 16.213], [-3.064, 0.886, 16.443], [-8.403, 3.098, 17.002], [-7.998, 6.411, 17.114], [-2.356, 4.925, 17.517], [-5.691, 1.496, 17.454], [-1.502, 1.176, 19.01], [-6.484, 4.517, 18.952], [-4.163, 6.399, 19.527], [-3.839, 3.026, 19.337], [-0.84, 4.921, 20.064], [-7.168, 1.502, 20.093], [-3.139, 4.664, 21.859], [-4.856, 1.581, 21.886], [-6.076, 4.501, 21.852], [-1.904, 1.48, 21.881], [-0.791, 4.997, 23.525], [-7.17, 1.535, 23.671], [-3.699, 3.04, 24.541], [-4.255, 6.465, 24.175], [-6.491, 4.467, 24.73], [-1.543, 0.94, 24.751]]}}], "notes_on_the_results": {"notes": ["in cell 1 the two interfaces together are rich in the semiconductor's anions, as the search could choose among a face's endings and add atoms; a real contact with fewer to draw on could have another barrier", "at electron barriers under 0.18 eV the Fermi level is inside r²SCAN's own conduction band, whose electrons may hold the barrier up", "in its cell the two crystals have mixed, so the interface isn't abrupt: the barrier there is that of the mixed layer found, and not of the contact's own crystal and face, and the interface energy includes the heat of that reaction, as far as this thin cell and short search let it go", "the search could add or remove atoms at the chemical potentials given, as if from a reservoir, and the interface energy includes what that gained; had the two crystals been their only source, with pure elements left over, the same cells would give −1.27 J/m², or less if those elements reacted in turn", "the calculated gap is 0.2 to 0.4 eV narrower than the measured one"]}, "run_times": ["structure search with the learned potential PET-MAD (91 atoms): 634 s on 16 vCPUs (AMD EPYC).", "r²SCAN relaxation in our DFT code (91 atoms): 108 s on 16 vCPUs (Intel Xeon).", "r²SCAN single point in our DFT code (91 atoms): 376 s on 16 vCPUs (Intel Xeon)."]}